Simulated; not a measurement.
{"formula": "SnS2", "space_group": "R-3m", "property": "large polarons", "method": {"name": "r²SCAN+rVV10, by Fröhlich's model and Feynman's solution of it, from the band masses, the Born charges and the vibrations at Γ, with the response to a field in r²SCAN", "program": "dft", "known_error": "In our tests on six simple semiconductors and halides, the electrons' coupling lay within 20% of the value that follows from measurements in five (listed by Devreese, arXiv:cond-mat/0004497) and was half of it in CuCl (whose measured phonon we took from memory), and holes, edges of d or f bands and compounds of Pb, Bi or Po weren't tested."}, "notes": ["Spin–orbit coupling is left out. Where an edge is made of the levels of Sn, other than s levels, it can change that carrier's mass severalfold, and the other values change with the mass.", "Masses are in electron masses, at the polar phonons' energy from each band edge, and α is the Fröhlich coupling. The model leaves out short-range forces, which can trap a carrier whatever its α.", "Here k is in the reciprocal vectors of the cell that is given.", "The remaining notes are on the crystal's structure and ground state.", "A crystal with this formula and space group has been made, but this one began from another, predicted structure, and needn't have the same arrangement of atoms.", "The gap in r²SCAN+rVV10 is typically 20 to 30% too narrow, by our tests."], "caution": "Some of these results are doubtful; see the notes after them.", "structure": {"cell": {"a": 3.651, "c": 20.068}, "sites": [["Sn", "3a", 0, 0, 0], ["S", "6c", 0, 0, 0.4065]], "relaxed_in": "r²SCAN+rVV10", "starting_structure": "a calculated one from the Open Quantum Materials Database"}, "values": {"electron_frohlich_coupling": 1.22, "electron_polaron_binding_meV": 45, "electron_polaron_mass_m_e": 0.68, "hole_frohlich_coupling": null, "hole_polaron_binding_meV": null, "hole_polaron_mass_m_e": null, "mean_longitudinal_polar_phonon_meV": 37}, "ground_state": {"method": "r²SCAN+rVV10", "program": "dft", "energy_above_hull_meV_per_atom": 26, "magnetic_order": "none"}, "notes_on_the_results": {"notes": ["ε∞ is 5.57 and ε₀ is 11.1, and 1/ε∞ − 1/ε₀, as a mean over directions, is 0.0826. The longitudinal polar modes that screen most lie between 32 and 39 meV.", "Electrons, at the zone-boundary point k = (0.5, 0, 0.5): the conductivity mass is 0.51, and α uses ⟨√m⟩² = 0.62. Summed over the polar modes, α is 1.22, and with a mean phonon of 36 meV the length √(ħ/2mω) is 13.0 Å. The polaron is bound by 45.2 meV, and its mass is 0.68. With the band's anisotropy, the coupling is taken to add to the polaron's mass as α = 1.57 would in a round band. By direction and band, the masses run from about 0.25 to 2.0 or more, so one mass stands for them only roughly.", "Holes, at a point near k = (0.2, 0.2, 0): the conductivity mass is 1.2, and α uses ⟨√m⟩² = 1.3. Summed over the polar modes, α is 1.81, and with a mean phonon of 37 meV the length √(ħ/2mω) is 9.0 Å. The polaron is bound by 68.8 meV, and its mass is 1.7. With the band's anisotropy, the coupling is taken to add to the polaron's mass as α = 2.01 would in a round band. By direction and band, the masses run from about 0.67 to 2.5 or more, so one mass stands for them only roughly. None of these numbers for the holes counts as a value, since in r²SCAN+rVV10 another valley at a point near k = (0, 0.15, 0.73), or a flat stretch of the band, lies within 0.05 eV of their edge, and the model leaves that out.", "The remaining notes are on the crystal's structure and ground state.", "The crystal lies 26 meV per atom above another structure of this formula, a measured one (COD 7038079) in space group P-3m1."]}, "run_times": {"this_property": ["r²SCAN+rVV10 finite-difference Γ-point phonons with their ground state (3 atoms, 242 k-points): 27 s on 4 vCPUs (Intel Xeon).", "r²SCAN DFPT permittivity and Born charges with their ground state (3 atoms, 242 k-points, 512-point k-mesh for the density and further k-points of its own for the field's response): 20 s on 4 vCPUs (AMD EPYC).", "r²SCAN+rVV10 single point with band energies, 3 runs (3 atoms, 196 k-points): from 6 s (bands at 12 k-points) to 9 s (bands at 197 k-points) on 4 vCPUs (Intel Xeon), summing to 23 s.", "Together these used 4.7 vCPU-minutes."]}}